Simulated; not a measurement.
{"formula": "ZrVSn", "space_group": "P4/nmm", "property": "plasma frequency and Fermi velocity", "method": {"name": "r²SCAN", "program": "The DFT code and BoltzTraP2 26.3.1", "known_error": "In our tests on 28 metals, its plasma frequencies missed the measured ones by 13% in the median and were mostly too high, most of all in the magnets Fe and FeSn, at 1.7 and 2.6 times the measured."}, "notes": ["BoltzTraP2 interpolated the bands from 225 irreducible k-points. The sums over the Fermi surface are at 300 K, without spin–orbit coupling. The plasma frequency is Drude's, unscreened. All electrons are taken to have one mean free path λ, which isn't calculated. Correlations that make electrons heavier are left out.", "These are the figures of the magnetic order that is given, and can change much with that order.", "The remaining notes are on the crystal's structure and ground state.", "r²SCAN's large moments on V made several metals' volumes over 5% too large in our tests."], "caution": "The crystal's structure or ground state is in some doubt; see the notes after the results.", "structure": {"origin_choice": 2, "cell": {"a": 3.936, "c": 7.749}, "sites": [["Zr", "2c", 0.25, 0.25, 0.3652], ["V", "2a", 0.75, 0.25, 0], ["Sn", "2c", 0.25, 0.25, 0.7473]], "relaxed_in": "r²SCAN", "starting_structure": "a calculated one from the Alexandria database"}, "values": {"plasma_frequency_eV": 2.81, "rms_fermi_velocity_1e5_m_per_s": 3.5, "resistivity_times_mean_free_path_1e-16_ohm_m2": 23.0, "lowest_plasma_frequency_eV": 1.82, "highest_plasma_frequency_eV": 3.19, "resistivity_times_mean_free_path_along_best_axis_1e-16_ohm_m2": 18.0, "resistivity_times_mean_free_path_along_worst_axis_1e-16_ohm_m2": 51.1}, "ground_state": {"method": "r²SCAN", "program": "dft", "energy_above_hull_meV_per_atom": 64, "magnetic_order": "antiferromagnetic"}, "notes_on_the_results": {"notes": ["The plasma frequency is 3.19 eV in the ab plane and 1.82 along c, with a root mean square of 2.81. On their own k-mesh, these sums have 0.49 states per eV and atom at the Fermi level.", "The resistivity times λ is 18.0 × 10⁻¹⁶ Ω m² in the ab plane and 51.1 along c, with a harmonic mean of 23.0.", "The remaining notes are on the crystal's structure and ground state.", "Another structure of this formula, one built by analogy with a form of ZrVGe, in space group I4/mmm, lies 11 meV per atom below the crystal.", "Only some starts reach its moments, and DFT often gives such a metal moments that the real one lacks, so this one's may not be real."]}, "run_times": {"this_property": ["r²SCAN single point with band energies, 5 runs (12 atoms, 392 k-points, spin-polarised): from 14 s (bands at 44 k-points) to 46 s (bands at 320 k-points) on 16 vCPUs, summing to 2.9 min.", "BoltzTraP2, band interpolation and Boltzmann transport, 3 runs (12 atoms, 16 bands): from 3 s (225 irreducible k-points) to 4 s (98 irreducible k-points) on 4 vCPUs (Intel Xeon), summing to 11 s.", "Together these used 46 vCPU-minutes."]}}